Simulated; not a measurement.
{"material": "amorphous B₄₆Al₂₈Si₂₆ oxynitride with 50% N", "nominal_atomic_percent": {"Al": 12.15, "B": 19.97, "N": 28.3, "O": 28.3, "Si": 11.28}, "how_its_cells_were_made": "The learned potential PET-MAD-S 1.6 cooled 6 melts of about 99 atoms (starting temperature 3900 to 4300 K) at 110 to 120 K/ps, with its pressure corrected to DFT's, to 45% of their starting temperature, and then to 300 K in a few ps. VASP, in r²SCAN+rVV10 without spin, then relaxed each glass's atoms and volume at 0 K. Springs kept the hot anions from pairing. So fast a quench leaves more disorder than a real glass has, and the composition may really crystallise or unmix.", "caution": "Some of these results are doubtful; see the notes after them.", "cells": 6, "density": {"method": "The volume that VASP's r²SCAN+rVV10 gave after the learned potential's quench.", "known_error": "It was 4% from the measured density (root mean square) in 45 oxide glasses and dense films.", "g_per_cm3": 2.52}, "thermal_conductivity": {"method": "Calculated by the harmonic theory of Allen and Feldman, in r²SCAN+rVV10 without spin, by our plane-wave PAW DFT code. That relaxed each cell's atoms again at its volume, to 0.003 eV/Å, and found its force constants by perturbation theory, at 500 eV and Γ. They were interpolated to 4×4×4 wavevectors, with the long-ranged forces of the Born charges. A mode's diffusivity sums its couplings to the others by the heat flux, and we gave that sum's delta function a Gaussian's standard deviation of 1.8 to 2 meV, which is four spacings of the lower half of the modes. The modes have Bose–Einstein statistics, and the structure is frozen at every temperature. Anharmonicity, the long free paths of sound waves, any electrons' heat and a film's interfaces are left out.", "known_error": "It usually reads low, and it failed its check on films. For about 55 bulk oxide glasses at room temperature, it gave a median 0.8 of the measured value, and 0.65 to 1.1 for eight in ten. About a quarter of those were measured as diffusivities, which we multiplied by our own heat capacities. For 19 oxide and nitride films the median was 0.8 too, but that range was 0.5 to 1.6, and it predicted the changes between one laboratory's films no better than assuming none. In–Zn and In–Ga–Zn oxides read 0.45 to 0.75, and no oxide of Hf or Zr could be checked. Other temperatures are nearly unchecked, and the cold values can be much lower still, as Si₃N₄'s was at 100 K.", "numerical_tests": "In tests on three to fourteen oxide cells each, other k-points, a higher cutoff or HSE06 moved the value at 300 K by under 2%. Twice the atoms moved Al₂O₃'s by 2%, and SiO₂'s by −1 ± 8%. VASP's force constants, with our own sum, agreed within 3% in two cells.", "at_300_k_w_per_m_k": 1.03, "its_standard_error_over_the_cells": 0.02, "by_cell_at_300_k_w_per_m_k": {"1": 1.05, "2": 1.07, "3": 1.0, "4": 0.973, "5": 1.09, "6": 0.983}, "thermal_diffusivity_at_300_k_mm2_per_s": 0.513, "by_temperature_w_per_m_k": {"100 K": 0.424, "150 K": 0.643, "200 K": 0.809, "250 K": 0.934, "300 K": 1.03, "400 K": 1.16, "500 K": 1.24, "600 K": 1.29}}, "minimum_thermal_conductivity": {"method": "Cahill and Pohl's formula, for comparison, with the speeds of sound from Voigt's averages of VASP's r²SCAN+rVV10 elastic constants. For those a learned potential proposed how the ions follow a strain.", "known_error": "For about 75 oxides and nitrides, the value at 300 K was a median 1.0 times the measured one, and 0.7 to 1.6 for eight in ten. Such cells' Young's moduli average about a fifth under the measured ones, so the speeds are probably a tenth low.", "longitudinal_and_transverse_speeds_km_per_s": [7.78, 4.35], "at_300_k_w_per_m_k": 1.4, "at_high_temperature_w_per_m_k": 1.8}, "thermodynamics": {"method": "Our harmonic sums over the same r²SCAN+rVV10 modes of our DFT code, at constant volume.", "known_error": "They weren't checked against measurements. They leave out anharmonicity, expansion, the glass transition and the configurational entropy.", "heat_capacity_j_per_g_k": {"100 K": 0.23, "150 K": 0.396, "200 K": 0.547, "250 K": 0.68, "300 K": 0.794, "400 K": 0.97, "500 K": 1.09, "600 K": 1.18}, "vibrational_entropy_at_300_k_j_per_k_and_mole_of_atoms": 11.2, "zero_point_energy_mev_per_atom": 117.0}, "vibrations": {"method": "Our sums over the same harmonic r²SCAN+rVV10 modes and Allen–Feldman diffusivities of our DFT code, with the cells pooled. A participation ratio is 1 where all atoms share a mode's energy equally.", "known_error": "They weren't checked against measurements. In four cells of various glasses, VASP's wavenumbers agreed within about 5 cm⁻¹ (root mean square). So small a cell describes the lowest band poorly, and overstates a localised mode's participation ratio.", "columns": ["per cent of the modes", "their mean diffusivity in mm²/s", "per cent of the conductivity at 300 K", "their mean participation ratio at Γ", "per cent of the infrared intensity at Γ, by the Born charges of every cell"], "by_wavenumber_per_cm": {"0 to 200": [12.0, 0.819, 34.0, 0.39, 0.8], "200 to 400": [22.1, 0.584, 39.1, 0.42, 5.0], "400 to 600": [18.6, 0.397, 17.1, 0.41, 9.1], "600 to 800": [17.4, 0.251, 6.9, 0.33, 14.6], "800 to 1000": [11.5, 0.168, 1.8, 0.19, 18.7], "1000 to 1200": [8.7, 0.159, 0.7, 0.15, 19.6], "1200 to 1400": [6.2, 0.195, 0.3, 0.12, 19.2], "1400 to 1600": [2.6, 0.161, 0.1, 0.06, 8.5], "1600 to 1800": [0.3, 0.052, 0.0, 0.02, 1.3], "1800 to 2000": [0.4, 0.056, 0.0, 0.02, 2.5], "2000 to 2200": [0.1, 0.028, 0.0, 0.02, 0.7]}}, "dielectric_response": {"method": "Perturbation theory in r²SCAN+rVV10 by our DFT code, on a shifted 2×2×2 mesh, with the ions' part from the harmonic modes at Γ. One soft mode can dominate that part in a cell, so these are medians over every cell.", "known_error": "These weren't themselves checked against measurements. In 356 oxide cells both constants were a median 2% above those of a method in VASP, whose static constant erred by about 25% against measured oxides. That one was 1.6 to 1.8 times too high for five of nine films with much La or Zr, and only 0.4 to 0.6 of the four highest measured constants, those of Nb₂O₅, SrTa₂O₆, LaLuO₃ and a bismuth borate.", "electronic_dielectric_constant": 3.08, "static_dielectric_constant": 6.61, "mean_born_charges_e": {"Al": 2.8, "B": 2.03, "N": -2.1, "O": -1.83, "Si": 3.22}}, "notes_on_the_results": {"caution": ["In these cells, as last relaxed in r²SCAN+rVV10 by our DFT code, boron has only two neighbours within 2 Å at 13 of 119 sites. The learned potential's fast quench often leaves such atoms, which a real glass needn't have. In r²SCAN+rVV10, cells with them typically have a harmonic mode at 1,800 to 2,100 cm⁻¹, which cells without them lack."]}, "run_times": ["r²SCAN+rVV10 relaxation, perturbation theory with a field and Allen–Feldman sums in our DFT code, 6 runs (97 to 99 atoms): 292 to 370 s each on 16 vCPUs (AMD EPYC)."]}